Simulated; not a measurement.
{"material": "amorphous Hf₂Si₂O₅N₂", "defect": "Ti in place of Hf", "method": "These results are calculated by density functional theory, in the hybrid HSE06 unless a key names another functional. The film is modelled by 6 periodic cells, with no surface, which were chosen from 12 for a low energy, a wide gap and few dangling bonds. First the learned potential PET-MAD-S 1.6 quenched them from the melt at about 70 K/ps, with springs to keep hot anions from pairing. r²SCAN then aged each by keeping whichever of over 100 local disturbances lowered it, and r²SCAN+rVV10 relaxed it to zero stress. Plain r²SCAN then relaxed its atoms once more. Each site is a random Hf atom of a cell. The film only relaxes about the defect, and isn't melted or annealed with it, so an impurity that was there during growth may be bonded otherwise. Our plane-wave PAW DFT code relaxed each charge at fixed volume and spin, first in r²SCAN (500 eV) from distorted starts and from the neighbouring charges' structures, and then in HSE06 (450 eV) from the best of those, at Γ. Spin–orbit coupling and zero-point motion are left out. Charged cells have Kumagai and Oba's correction, and vertical levels that of Gake et al., both in our own code, with the film's dielectric constants from perturbation theory in r²SCAN, at Γ in one to three of its cells.", "known_error": "In our tests, mostly on vacancies, H and main-group guests in oxides and nitrides, a site's thermodynamic level in HSE06 moved by 0.05 eV in VASP at the same structures (root mean square), by 0.2 in a cell four times as large, and by 0.2 with 60% more starts, which moved a mean of six sites by 0.1. Most hardly moved, and a few by 1 eV or more. Those starts moved HSE06's vertical levels by 0.4 eV, and formation energies in both HSE06 and r²SCAN by 0.2, apart from two sites in Si₃N₄. Where we compared them, HSE06's gaps of such cells lay from about 1.5 eV under measured ones (SiO₂ and AlN) to about 1 over (Nb₂O₅), so whether a level near an edge is in a real film's gap isn't settled.", "check_against_measurements": "We found no measured level of an identified defect in an amorphous nitride. In HSE06, eleven vertical levels in amorphous oxides were 0.9 eV from measured absorption, photoemission and detrapping energies (root mean square), which misses our bar of 0.6, though an absorption also has the attraction that these leave out. The error in a change was 1.2 eV, against 2.1 for predicting none. HSE06's thermodynamic levels in two silicate glasses failed against redox potentials in melts: under 80% of pairs were in order, and changes were worse than predicting none. A melt compensates each charge and these cells don't, and the errors follow the defect's charge, by about 1 eV for each unit.", "definitions": "A level is the Fermi level at which two relaxed charges are equal in energy, whatever barrier lies between them. A vertical level keeps the atoms of its first charge, and has no attraction between electron and hole. Each method's edges are its own highest filled and lowest empty levels of the same cell with nothing added. They can be tail states, and they and the film's own traps can lie on the miscoordinated atoms that a fast quench leaves. U is the level at which a charge gains an electron less that at which it loses one. It is given only at sites where every carrier is on or beside the defect, and the spin on the Ti changes in both steps with no bond between anions made or broken, so its mean needn't be the difference of the mean levels. A carrier counts as spread if under about half of it lies in a sphere of 15 atoms' volume. So small a cell can't hold a shallow, hydrogen-like state. A state with no unpaired electron is spin-restricted. Each method has its own state of each charge, which is the lowest that it found, except that one with a spread carrier has to be 0.7 eV lower to count, and one with a carrier trapped elsewhere 0.5 eV. Charges that weren't tried can be lower, as the film itself can trap further carriers. A bond is any contact within 0.45 Å of the covalent radii's sum that no third atom bridges at over 80°. Formation energies have the Fermi level at the method's own valence edge, and exchange atoms with ω-Ti and hcp Hf. They leave out what the glass itself gained, where undoing the defect shows a gain. If the Ti held all the change, its formal valence would be the charge plus 4.", "charges_tried": ["+1", "0", "−1", "−2"], "sites": 6, "levels": [{"charges": "+1/0", "above_valence_edge_in_hse06_ev": {"mean": 0.55, "standard_deviation": 0.13, "sites": 6}, "below_conduction_edge_in_hse06_ev": {"mean": 3.84, "standard_deviation": 0.18, "sites": 6}, "above_valence_edge_by_site_in_hse06_ev": [0.74, 0.6, 0.39, 0.44, 0.53, 0.59], "above_valence_edge_where_all_carriers_are_on_or_beside_the_defect_in_hse06_ev": {"mean": 0.54, "standard_deviation": 0.14, "sites": 5}, "above_valence_edge_in_r2scan_ev": {"mean": 0.01, "standard_deviation": 0.15, "sites": 6}, "notes_on_hse06": ["At 5 of the 6 sites the spin changes on the atoms beside the Ti, and hardly on the Ti itself.", "At 1 of the 6 sites a carrier lies mainly on the film's atoms beyond the defect's first neighbours at charge +1, in a trap that the film has anyway or that the defect made."]}, {"charges": "0/−1", "above_valence_edge_in_hse06_ev": {"mean": 2.78, "standard_deviation": 0.32, "sites": 6}, "below_conduction_edge_in_hse06_ev": {"mean": 1.6, "standard_deviation": 0.33, "sites": 6}, "above_valence_edge_by_site_in_hse06_ev": [3.05, 2.65, 2.36, 3.24, 2.64, 2.77], "above_valence_edge_in_r2scan_ev": {"mean": 2.47, "standard_deviation": 0.31, "sites": 6}}, {"charges": "−1/−2", "above_valence_edge_in_hse06_ev": {"mean": 4.04, "standard_deviation": 0.27, "sites": 6}, "below_conduction_edge_in_hse06_ev": {"mean": 0.34, "standard_deviation": 0.16, "sites": 6}, "above_valence_edge_by_site_in_hse06_ev": [4.51, 3.81, 3.79, 4.12, 4.11, 3.91], "above_valence_edge_where_all_carriers_are_on_or_beside_the_defect_in_hse06_ev": {"mean": 4.08, "standard_deviation": 0.32, "sites": 4}, "above_valence_edge_in_r2scan_ev": {"mean": 3.31, "standard_deviation": 0.32, "sites": 6}, "notes_on_hse06": ["At 2 of the 6 sites a carrier lies mainly on the film's atoms beyond the defect's first neighbours at charge −2, in a trap that the film has anyway or that the defect made."]}], "vertical_levels": [{"from_charge": "+1", "to_charge": "0", "above_valence_edge_in_hse06_ev": {"mean": 1.89, "standard_deviation": 0.13, "sites": 5}, "below_conduction_edge_in_hse06_ev": {"mean": 2.54, "standard_deviation": 0.27, "sites": 5}, "above_valence_edge_by_site_in_hse06_ev": [1.95, null, 1.8, 2.01, 1.71, 1.99], "notes_on_hse06": ["At 1 of the 6 sites there is no value, as a carrier lay away from the defect, the orbital nearest the gap wasn't the defect's, the changed state wasn't found on it, or a calculation failed. The mean leaves such sites out."]}, {"from_charge": "0", "to_charge": "+1", "above_valence_edge_in_hse06_ev": {"mean": -0.29, "sites": 1}, "below_conduction_edge_in_hse06_ev": {"mean": 4.92, "sites": 1}, "above_valence_edge_by_site_in_hse06_ev": [-0.29, null, null, null, null, null], "notes_on_hse06": ["At 1 of the 6 sites it lies within the valence band.", "At 5 of the 6 sites there is no value, as a carrier lay away from the defect, the orbital nearest the gap wasn't the defect's, the changed state wasn't found on it, or a calculation failed. The mean leaves such sites out."]}, {"from_charge": "0", "to_charge": "−1", "above_valence_edge_in_hse06_ev": {"mean": 3.89, "standard_deviation": 0.36, "sites": 6}, "below_conduction_edge_in_hse06_ev": {"mean": 0.49, "standard_deviation": 0.37, "sites": 6}, "above_valence_edge_by_site_in_hse06_ev": [4.09, 3.72, 3.33, 4.38, 3.82, 4.01], "notes_on_hse06": ["At 1 of the 6 sites it lies within the conduction band."]}, {"from_charge": "−1", "to_charge": "0", "above_valence_edge_in_hse06_ev": {"mean": 1.69, "standard_deviation": 0.25, "sites": 6}, "below_conduction_edge_in_hse06_ev": {"mean": 2.7, "standard_deviation": 0.26, "sites": 6}, "above_valence_edge_by_site_in_hse06_ev": [2.06, 1.59, 1.41, 1.89, 1.49, 1.68]}, {"from_charge": "−1", "to_charge": "−2", "above_valence_edge_in_hse06_ev": {"mean": 4.68, "sites": 1}, "below_conduction_edge_in_hse06_ev": {"mean": -0.38, "sites": 1}, "above_valence_edge_by_site_in_hse06_ev": [null, null, 4.68, null, null, null], "notes_on_hse06": ["At 5 of the 6 sites there is no value, as a carrier lay away from the defect, the orbital nearest the gap wasn't the defect's, the changed state wasn't found on it, or a calculation failed. The mean leaves such sites out.", "At 1 of the 6 sites it lies within the conduction band."]}, {"from_charge": "−2", "to_charge": "−1", "above_valence_edge_in_hse06_ev": {"mean": 2.72, "standard_deviation": 0.96, "sites": 4}, "below_conduction_edge_in_hse06_ev": {"mean": 1.74, "standard_deviation": 0.82, "sites": 4}, "above_valence_edge_by_site_in_hse06_ev": [3.56, null, 2.85, null, 3.11, 1.35], "notes_on_hse06": ["At 2 of the 6 sites there is no value, as a carrier lay away from the defect, the orbital nearest the gap wasn't the defect's, the changed state wasn't found on it, or a calculation failed. The mean leaves such sites out."]}], "u_by_charge_in_hse06_ev": {"−1": {"mean": 1.38, "standard_deviation": 0.16, "sites": 4}}, "states_in_hse06": [{"charge": "+1", "sites_by_where_its_carriers_lie": {"on or beside the defect": 5, "some trapped elsewhere in the film": 1}, "sites_where_it_is_the_lowest_of_the_charges_tried_somewhere_in_the_gap": 6, "sites_by_unpaired_electrons": {"1": 6}, "sites_by_element_with_most_spin": {"N": 6}, "the_guests_spin_and_bonds_are_of": "the 5 of these sites with no carrier elsewhere", "spin_on_the_added_Ti_where_the_state_has_unpaired_electrons": {"mean": -0.02, "standard_deviation": 0.01, "sites": 5}, "bonds_of_the_added_Ti": {"O": {"mean_number": 3.6, "mean_length_angstrom": 2.08}, "N": {"mean_number": 2.6, "mean_length_angstrom": 2.1}}, "formation_energy_in_r2scan_ev": {"mean": 1.42, "standard_deviation": 0.36, "sites": 6}}, {"charge": "0", "sites_where_it_is_the_lowest_of_the_charges_tried_somewhere_in_the_gap": 6, "sites_by_unpaired_electrons": {"0": 6}, "bonds_of_the_added_Ti": {"O": {"mean_number": 3.5, "mean_length_angstrom": 2.08}, "N": {"mean_number": 2.3, "mean_length_angstrom": 2.06}}, "formation_energy_in_r2scan_ev": {"mean": 1.42, "standard_deviation": 0.25, "sites": 6}}, {"charge": "−1", "sites_by_where_its_carriers_lie": {"on or beside the defect": 6}, "sites_where_it_is_the_lowest_of_the_charges_tried_somewhere_in_the_gap": 6, "sites_by_unpaired_electrons": {"1": 6}, "sites_by_element_with_most_spin": {"Ti": 6}, "spin_on_the_added_Ti_where_the_state_has_unpaired_electrons": {"mean": 0.91, "standard_deviation": 0.01, "sites": 6}, "bonds_of_the_added_Ti": {"O": {"mean_number": 3.5, "mean_length_angstrom": 2.13}, "N": {"mean_number": 2.2, "mean_length_angstrom": 2.14}}, "formation_energy_in_r2scan_ev": {"mean": 3.89, "standard_deviation": 0.36, "sites": 6}}, {"charge": "−2", "sites_by_where_its_carriers_lie": {"on or beside the defect": 4, "some trapped elsewhere in the film": 2}, "sites_where_it_is_the_lowest_of_the_charges_tried_somewhere_in_the_gap": 6, "sites_by_unpaired_electrons": {"2": 5, "0": 1}, "sites_by_element_with_most_spin": {"Ti": 5}, "the_guests_spin_and_bonds_are_of": "the 4 of these sites with no carrier elsewhere", "spin_on_the_added_Ti_where_the_state_has_unpaired_electrons": {"mean": 1.6, "standard_deviation": 0.04, "sites": 3}, "bonds_of_the_added_Ti": {"N": {"mean_number": 3.0, "mean_length_angstrom": 2.23}, "O": {"mean_number": 3.0, "mean_length_angstrom": 2.26}}, "formation_energy_in_r2scan_ev": {"mean": 7.2, "standard_deviation": 0.61, "sites": 6}}], "film": {"cells": 6, "atoms_in_a_cell": {"Hf": 20, "N": 20, "O": 50, "Si": 20}, "atoms_of_all_its_cells_by_number_of_bonds_in_r2scan": {"Hf": {"4": 2, "5": 24, "6": 61, "7": 29, "8": 3, "9": 1}, "N": {"3": 69, "4": 50, "5": 1}, "O": {"2": 114, "3": 172, "4": 14}, "Si": {"4": 116, "5": 4}}, "density_in_r2scan_rvv10_g_per_cm3": 6.23, "static_dielectric_constant_in_r2scan": 11.96, "electronic_dielectric_constant_in_r2scan": 3.82, "gap_in_hse06_ev": 4.39, "gap_in_r2scan_ev": 3.43, "cells_found_to_trap_one_hole_stably_with_nothing_added_in_hse06": "6 of 6", "level_of_that_hole_above_valence_edge_in_hse06_ev": {"mean": 0.72, "standard_deviation": 0.17, "sites": 6}, "cells_found_to_trap_one_electron_stably_with_nothing_added_in_hse06": "6 of 6", "level_of_that_electron_above_valence_edge_in_hse06_ev": {"mean": 3.81, "standard_deviation": 0.25, "sites": 6}}, "run_times": ["a batch of r²SCAN relaxations in our DFT code, 91 runs (110 atoms): 11 to 2,418 s each on 16 vCPUs (AMD EPYC, Intel Xeon).", "a batch of HSE06 relaxations in our DFT code, 36 runs (110 atoms): 49 to 1,006 s each on 16 vCPUs (AMD EPYC).", "a batch of HSE06 single points in our DFT code, 6 runs (110 atoms): 170 to 577 s each on 16 vCPUs (AMD EPYC)."]}